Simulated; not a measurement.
{"step": "SiClOC(CH3)(CHC(CH3)(O))* → SiOC(CH3)(CHC(CH3)(O))* + Cl*", "face": "PtSi(011)", "about": "Part of a network of reactions for the thermal atomic layer deposition of PtSi on itself. The slab was cut from the crystal at rev-vdW-DF2's lattice (a = 5.657, b = 3.626, c = 5.967 Å), and is 8.2 Å thick, with its lowest 50% of atoms held and Si outermost. In rev-vdW-DF2 it had the lowest surface energy of 37 endings of 9 low-index faces that aren't polar, each in its smallest cell, at chemical potentials midway between those of the film's equilibria with its two neighbouring solids. In rev-vdW-DF2's tests of this slab with Cl, CO and an adatom, a finer k-mesh than the energies' moved an energy of adsorption by up to 0.02 eV (1.4%), and more held layers by 0.11 eV (9.7%), where the percentages are of those energies' mean size.", "method": "Plane-wave PAW DFT in our DFT code. rev-vdW-DF2 made the structures and vibrations, from starts that learned potentials proposed, and r²SCAN+rVV10, optB88-vdW and RPBE are single points on those structures. optB88-vdW is close kin to rev-vdW-DF2, so their agreement shows little, and RPBE has no dispersion, so it binds large fragments too weakly. A star marks what is adsorbed. Each fragment is alone in its cell on a clean face, where a film that grows is crowded and rough. Energies are electronic, with no zero-point energy unless they say so. The slab is Pt48Si48, with its lowest 48 atoms held, in a cell of 1.58 nm² by 25 Å, with a dipole correction. Its k-mesh is 2×2 shifted for structures and 2×2 shifted for energies, which are extrapolated from a Gaussian smearing of 0.2 eV. Each energy had a search for lower electronic states. rev-vdW-DF2's also tested for a magnet, and the other methods have spin only where it found one. Wavenumbers are with the slab held still, so by the reduced mass the stretch of a bond to one of its atoms is too low, by up to about half where that atom is much the lighter. Reactants and products are each at their lowest found, and apart, from runs that aren't among those timed here. Atoms count as bonded within 1.22 times the sum of their covalent radii plus 0.1 Å, and hollows of different stacking aren't told apart.", "search": "The learned potential PET-MAD began 18 scans and 40 guesses with the bonds half made, and refined the lowest, which it also tried at 24 other places. Another learned potential climbed from 32 copies of the lowest tops. DFT tried 3 of the lowest paths, and a lower one may exist. Moves between sites and conformers are taken to be faster than the step. One calculator jumped between all these structures, which is the likely cause of any warning on its trajectory's energy.", "known_errors": ["Against 15 barriers of small molecules on Ru, Rh, Ir and NiAl, derived from measurements (three are those of functionals that match molecular beams, one of them RPBE), the mean absolute error was 0.41 eV (46% of the mean size) in rev-vdW-DF2, 0.50 (55%) in r²SCAN+rVV10, 0.35 (39%) in optB88-vdW and 0.16 (18%) in RPBE. On average rev-vdW-DF2 put the 7 from the gas 0.56 eV (77%) too low, the 5 splittings on the surface 0.29 eV (31%) too low and the 3 recombinations 0.28 eV (22%) too high. In rev-vdW-DF2, 29 differences between them of over 0.2 eV (0.87 on average) were 58% off, and 86% had the right sign. So rev-vdW-DF2 missed our pass mark (0.2 eV and 25%, with differences under 50% off and 85% right in sign). RPBE met it. Trends between faces are barely tested. No measured case had a halogen, a precursor or a large ligand, or was on Mo or a silicide.", "A random 162 steps were searched again on PET-MAD alone, about three times as hard and from another seed. In rev-vdW-DF2 its top was over 0.1 eV lower (about 14% of a typical barrier) in 24, and that much higher in 11. Only 10 of the lower ones were converged saddles that lead to the products, and those were at most 0.5 eV lower.", "As a test of the program alone, VASP made r²SCAN+rVV10 single points on the same structures for 1099 steps of smaller fragments without spin. Its barriers differed from our DFT code's by a mean 0.004 eV (0.6% of their mean size), and by at most 0.03."], "outcome": "The top is a saddle that was converged on DFT's forces, with a negative curvature along its mode. DFT relaxations from its two sides gave the structures before and after it. Those could stop at 0.05 eV/Å, so either may be a shelf and no true minimum.", "top_above_the_reactants_eV": {"rev-vdW-DF2": 0.41, "r²SCAN+rVV10": 0.54, "optB88-vdW": 0.45, "RPBE": 0.54, "range": "0.13 eV, 27% of their mean size (0.13 eV without RPBE)"}, "reaction_energy_eV": {"rev-vdW-DF2": 0.0, "r²SCAN+rVV10": 0.08, "optB88-vdW": 0.04, "RPBE": -0.02, "range": "0.10 eV, of values near zero (0.08 eV without RPBE)", "signs": "too near zero to tell"}, "rates": {"about": "By transition-state theory, at kT/h over the highest in free energy of the top and the two sides, with no tunnelling, diffusion or count of equivalent paths. Where two fragments meet, a constant is per site, and is to be multiplied by both coverages. The adsorbate's atoms vibrate harmonically on a rigid slab, with imaginary modes and those under 50 cm⁻¹ raised to that, which understates the entropy of what is loosely bound.", "°C": [200, 300, 400], "forward": {"rev-vdW-DF2_zero_point_change_to_the_top_eV": -0.02, "rev-vdW-DF2_prefactor_over_the_top_at_300_°C_per_s": "1.9e+12", "log10_rate_constant_per_s": {"rev-vdW-DF2": [8.1, 8.9, 9.4], "r²SCAN+rVV10": [6.7, 7.7, 8.4], "optB88-vdW": [7.7, 8.5, 9.1], "RPBE": [6.7, 7.7, 8.4], "range": [1.4, 1.2, 1.0], "range_without_RPBE": [1.4, 1.2, 1.0]}}, "backward": {"rev-vdW-DF2_zero_point_change_to_the_top_eV": 0.0, "rev-vdW-DF2_prefactor_over_the_top_at_300_°C_per_s": "1.5e+12", "log10_rate_constant_per_s": {"rev-vdW-DF2": [7.9, 8.6, 9.1], "r²SCAN+rVV10": [7.2, 8.1, 8.7], "optB88-vdW": [7.8, 8.6, 9.1], "RPBE": [6.2, 7.3, 8.0], "range": [1.7, 1.3, 1.1], "range_without_RPBE": [0.7, 0.5, 0.4]}}}, "in_rev-vdW-DF2": {"apart": {"SiClOC(CH3)(CHC(CH3)(O))*": "O to 1 Si; C to 1 Si; Si to 1 Pt and 1 Si", "SiOC(CH3)(CHC(CH3)(O))*": "O to 1 Si; C to 1 Si; Si to 2 Pt and 1 Si", "Cl*": "Cl to 1 Si"}, "along_the_path": {"before": {"eV_against_the_top_on_the_structures_mesh": -0.32, "parting_Si15–Cl16_Å": 2.09, "bonded": "O to 1 Si; C to 1 Si; Si to 2 Pt"}, "top": {"eV_against_the_top_on_the_structures_mesh": 0.0, "parting_Si15–Cl16_Å": 2.74, "bonded": "O to 1 Si; C to 1 Si; Si to 2 Pt; Cl to 1 Si"}, "after": {"eV_against_the_top_on_the_structures_mesh": -0.1, "parting_Si15–Cl16_Å": 3.57, "bonded": "O to 1 Si; C to 1 Si; Si to 2 Pt; Cl to 1 Si"}}, "at_the_top": {"bonds_to_the_slab_Å": {"O6–Si(s)": [1.67], "C9–Si(s)": [1.99], "Si15–Pt(s)": [2.34, 2.35], "Cl16–Si(s)": [2.21]}, "own_bonds_Å": {"C1–C5": 1.49, "C5–O6": 1.38, "C5–C7": 1.35, "C7–C9": 1.5, "C9–C10": 1.52, "C9–O14": 1.48, "O14–Si15": 1.64}, "bader_charge_e": -1.03, "bader_charges_e": {"C1": 0.04, "C5": 0.5, "O6": -1.37, "C7": -0.03, "C9": -0.14, "C10": 0.03, "O14": -1.3, "Si15": 1.77, "Cl16": -0.67}, "work_function_eV": {"clean": 5.07, "with_it": 4.68}, "d_band_centre_of_the_bonded_atoms_when_clean_eV": -3.4, "largest_move_of_a_slab_atom_Å": 0.2, "wavenumbers_cm-1": "78i 65 92 96 106 125 169 182 196 229 252 261 274 296 309 330 368 416 489 519 612 644 696 800 876 889 950 1010 1019 1027 1071 1143 1166 1314 1355 1361 1414 1424 1426 1432 1609 2920 2933 2981 3004 3017 3043 3064", "structure_Å": "C1 0.00 0.00 2.96; H2 -0.81 -0.42 3.57; H3 0.63 0.65 3.58; H4 -0.44 0.64 2.17; C5 0.83 -1.06 2.32; O6 1.88 -0.54 1.60; C7 0.58 -2.39 2.46; H8 -0.30 -2.61 3.06; C9 1.25 -3.61 1.90; C10 0.76 -4.86 2.63; H11 1.00 -4.78 3.70; H12 1.24 -5.76 2.22; H13 -0.33 -4.97 2.52; O14 2.72 -3.59 2.10; Si15 3.71 -3.52 0.80; Cl16 6.08 -2.81 1.96; Si(s) 1.95 -0.40 -0.07; Si(s) 0.77 -3.70 -0.03; Pt(s) 2.76 -2.49 -1.09; Pt(s) 4.92 -4.70 -0.82; Si(s) 6.82 -3.33 -0.07"}}, "run_times": ["a search for a fragment's poses with the learned potential PET-MAD (112 atoms): 890 s on 16 vCPUs (AMD EPYC).", "a search for a step's saddles with the learned potential PET-MAD (112 atoms): 1,052 s on 16 vCPUs (AMD EPYC).", "rev-vdW-DF2 search for a saddle and its ends in our DFT code, with the learned potential PET-MAD choosing the steps (112 atoms): 875 s on 16 vCPUs (AMD EPYC).", "rev-vdW-DF2 relaxation of a slab in our DFT code (96 atoms): 43 s on 16 vCPUs (AMD EPYC).", "rev-vdW-DF2 single point on a slab in our DFT code, with a search for lower electronic states, 3 runs (96 to 112 atoms): 25 to 464 s each on 16 vCPUs (AMD EPYC).", "r²SCAN+rVV10 single point on a slab in our DFT code, with a search for lower electronic states, 2 runs (96 to 112 atoms): 137 to 382 s each on 16 vCPUs (AMD EPYC, Intel Xeon).", "optB88-vdW single point on a slab in our DFT code, with a search for lower electronic states, 2 runs (96 to 112 atoms): 42 to 46 s each on 16 vCPUs (AMD EPYC).", "RPBE single point on a slab in our DFT code, with a search for lower electronic states, 2 runs (96 to 112 atoms): 25 to 49 s each on 16 vCPUs (AMD EPYC).", "searches for saddles and their ends with a learned potential, and not DFT (112 atoms): 10 s on one shared H100.", "rev-vdW-DF2 force constants of an adsorbate by finite differences in our DFT code, 3 runs (112 atoms): 798 to 947 s each on 16 vCPUs (AMD EPYC)."]}